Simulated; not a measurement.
{"formula": "Dy2Ru2O7", "space_group": "Fd-3m", "property": "electric field gradients and quadrupole couplings", "method": {"name": "r²SCAN", "program": "our DFT code", "known_error": "In our tests on 74 crystals, none a known magnet or with a U, 83 quadrupole couplings lay typically 10% from the measured ones, but small ones can be far off, and in four salts with nearly degenerate d orbitals Fe's Mössbauer splittings were mostly 1.6 to 3 times too large."}, "notes": ["The gradients are for atoms at rest. Vzz is the tensor's principal value of largest size. A coupling is the size of eQVzz/h, for the isotope's tabulated quadrupole moment Q (Stone, IAEA, INDC(NDS)-0833, 2021). A site's number counts its element's sites in the structure's order.", "Any hyperfine field from the 4f moments of Dy is left out.", "The remaining notes are on the crystal's structure and ground state.", "Dy is calculated as trivalent, with its 4f electrons held in the core, so their moment and levels are left out. Its PAW file is pslibrary's, regenerated with an added f projector that was set by agreement with VASP.", "r²SCAN can choose the wrong magnetic order, or give one to a crystal that really has none."], "caution": "The crystal's structure or ground state is in some doubt; see the notes after the results.", "values": {"sites": {"Dy": {"Vzz_1e21_V_per_m2": null}, "Ru": {"Vzz_1e21_V_per_m2": -15.6, "asymmetry": 0.04, "isotope": "101Ru", "quadrupole_coupling_size_MHz": 174, "highest_NQR_line_MHz": 52.1}, "O1": {"Vzz_1e21_V_per_m2": -0.136, "asymmetry": 0.1, "Vzz_axis": "along ⟨100⟩", "isotope": "17O", "quadrupole_coupling_size_MHz": 0.084, "highest_NQR_line_MHz": 0.025}, "O2": {"Vzz_1e21_V_per_m2": 5.92, "asymmetry": 0.61, "Vzz_axis": "along ⟨110⟩", "isotope": "17O", "quadrupole_coupling_size_MHz": 3.66, "highest_NQR_line_MHz": 1.03}}}, "structure": {"origin_choice": 2, "cell": {"a": 10.139}, "sites": [["Dy", "16c", 0, 0, 0], ["Ru", "16d", 0.5, 0.5, 0.5], ["O", "8a", 0.125, 0.125, 0.125], ["O", "48f", 0.4134, 0.125, 0.125]], "relaxed_in": "r²SCAN", "starting_structure": "a calculated one from the Materials Project"}, "ground_state": {"method": "r²SCAN", "program": "our DFT code", "energy_above_hull_meV_per_atom": 0, "magnetic_order_without_4f_moments": "antiferromagnetic", "kind_of_order_is_decided_in_this_method": false}, "notes_on_the_results": {"notes": ["In 10²¹ V/m², Vzz comes out as −25.5 (asymmetry 0.07) at Dy. That isn't given as a value, since the 4f electrons are frozen as a round shell, which leaves out their own gradient.", "By Löwdin's projections, O1's p orbital along the axis of Vzz holds 1.67 electrons, and the two across it 1.66 each on average; O2's p orbital along the axis of Vzz holds 1.55 electrons, and the two across it 1.70 each on average. These counts move charge from anions to cations, so they compare only between sites with like neighbours, and to about 0.03 electron. In our tests an imbalance of under 0.2 electron followed the gradient poorly.", "The structure's symmetry would allow no gradient at O1, but the magnetic order, or a distortion too slight to be shown, breaks that symmetry.", "The gradients are those of the magnetic state, whose order, uneven filling of the orbitals or slight distortion can give a site a gradient or an asymmetry that the structure's symmetry forbids. Where it makes a site's atoms differ, the largest is given. Vzz runs from +5.70 to +5.92 at O2. An NQR line leaves out the hyperfine field of that order, which would split it.", "The remaining notes are on the crystal's structure and ground state.", "The magnetic order is undecided, since the states that were compared may fill their orbitals differently.", "In its magnetic order, a distortion shifts atoms by up to 0.02 Å, which is averaged out in the structure that is given.", "Without a U, the gap in r²SCAN of a compound with moments on an open d shell can be several times too narrow.", "The ground state leaves out spin–orbit coupling, which is strong on Ru, and can change or remove the moments, and with them the order and any gap."]}, "run_times": {"this_property": ["Our DFT code, r²SCAN single point with electric field gradients (44 atoms, 72 k-points, spin-polarised): 74 s on 16 vCPUs (AMD EPYC).", "Our DFT code, r²SCAN single point (44 atoms, 72 k-points, spin-polarised): 88 s on 16 vCPUs (AMD EPYC).", "Together these used 43 vCPU-minutes."]}}